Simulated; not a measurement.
{"formula": "Sr2Ag5Zn4", "space_group": "Fmmm", "property": "relaxed structure and formation energy", "method": {"name": "r²SCAN", "program": "dft", "known_error": "On alloys and other crystals with few anions or none in our tests, it missed measured formation enthalpies by 0.05 eV per atom and volumes by 1.5% on average. Its competing phases and elements may have used any of our builds. Put on one zero, their energies agreed within 0.13 meV per atom in nine of ten, but about one magnetic run in fifty ended in another state."}, "notes": ["A learned potential took the relaxation's first steps, and DFT finished it. No distortion of lower symmetry was looked for, except any that an order of spins or orbitals brings, so the crystal may be unstable against one.", "The hull is built from a list of measured and predicted phases of these elements, in the same method. Most of those were relaxed by a learned potential and then loosely by DFT, which in a few left the potential's cell as it was.", "In our tests the cohesive energies of 22 transition metals missed by 0.4 eV per atom on average, and a compound carries its elements' errors in proportion.", "The states at the Fermi level are averaged over about 0.1 eV.", "A label such as Ag1 counts that element's sites, in the structure's order.", "The formation energy is relative to fcc Sr (ferromagnetic in r²SCAN, unlike the real metal; the moments lower that metal by about 8 meV per Sr atom), fcc Ag and hcp Zn.", "Our list of phases has no other structure of this formula, so none was compared."], "structure": {"cell": {"a": 5.91, "b": 9.788, "c": 16.219}, "sites": [["Sr", "8i", 0, 0, 0.3628], ["Ag", "4a", 0, 0, 0], ["Ag", "8e", 0.25, 0.25, 0], ["Ag", "8f", 0.25, 0.25, 0.25], ["Zn", "16m", 0, 0.1535, 0.1299]], "relaxed_in": "r²SCAN", "before_relaxation": {"source": "a calculated one from the Alexandria database", "space_group": "Fmmm", "cell": {"a": 5.981, "b": 9.889, "c": 16.439}, "sites": [["Sr", "8i", 0, 0, 0.3648], ["Ag", "4a", 0, 0, 0], ["Ag", "8e", 0.25, 0.25, 0], ["Ag", "8f", 0.25, 0.25, 0.25], ["Zn", "16m", 0, 0.1509, 0.1306]]}}, "values": {"formation_energy_eV_per_atom": -0.195, "energy_above_hull_meV_per_atom": 39, "cohesive_energy_eV_per_atom": 2.36, "band_gap_eV": 0.0, "states_at_fermi_level_per_eV_per_atom": 0.36, "unenhanced_sommerfeld_coefficient_mJ_per_K2_per_mol_of_atoms": 0.85, "density_g_per_cm3": 6.91, "volume_Å3_per_atom": 21.33, "magnetic_order": "none", "dimensions_of_bonding": 3, "is_polar": false, "nearest_neighbours_Å": {"Ag–Zn": 2.59, "Sr–Zn": 3.32}, "neighbours": {"Sr": "6 Zn (4 at 3.32 and 2 at 3.39 Å) and 10 Ag (4 at 3.39, 4 at 3.62 and 2 at 3.70 Å)", "Ag1": "4 Zn at 2.59 Å, 4 Ag at 2.86 Å and 4 Sr at 3.70 Å [icosahedron]", "Ag2": "4 Zn at 2.74 Å, 4 Ag (2 at 2.86 and 2 at 2.96 Å) and 4 Sr at 3.62 Å", "Ag3": "4 Zn at 2.62 Å, 2 Ag at 2.96 Å and 4 Sr at 3.39 Å", "Zn": "5 Ag (1 at 2.59, 2 at 2.62 and 2 at 2.74 Å), 1 Zn at 3.01 Å and 3 Sr (2 at 3.32 and 1 at 3.39 Å)"}, "lowest_mixture_of_other_formulas": [{"formula": "Sr2Ag6Zn3", "space_group": "R-3c", "share_of_atoms": 0.659, "formation_energy_eV_per_atom": -0.226, "structure_is_by_analogy": true}, {"formula": "Sr4Zn51", "space_group": "R-3", "share_of_atoms": 0.198, "formation_energy_eV_per_atom": -0.219, "structure_is_from": "the Materials Project"}, {"formula": "SrAg2", "space_group": "Imma", "share_of_atoms": 0.143, "formation_energy_eV_per_atom": -0.287, "structure_is_from": "the Materials Project"}], "energy_above_that_mixture_meV_per_atom": 39}, "notes_on_the_results": {"notes": ["No lower state came from starting with parallel spins."]}, "run_times": {"relaxation_and_ground_state": ["The learned potential PET-MAD, first guess at the structure, which DFT may not use (11 atoms): 15 s on 4 vCPUs (AMD EPYC).", "r²SCAN single point, 5 runs (11 atoms): from 13 s (135 k-points, light settings) to 33 s (384 k-points) on 4 vCPUs (AMD EPYC), summing to 1.8 min.", "r²SCAN relaxation, 2 runs (11 atoms, 5 steps): 13 s (189 k-points) and 18 s (384 k-points) on 16 vCPUs (AMD EPYC).", "r²SCAN single point with band energies (11 atoms, 245 k-points, bands at 176 k-points): 13 s on 16 vCPUs (AMD EPYC).", "Together these used 20 vCPU-minutes."]}}